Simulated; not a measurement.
{"formula": "Tl2ScInBr6", "space_group": "R-3", "property": "electric field gradients and quadrupole couplings", "method": {"name": "r²SCAN+rVV10", "program": "dft", "known_error": "In our tests on 74 crystals, 83 quadrupole couplings of various elements lay typically 10% from the measured ones, and within 25% four times in five, though small ones can be far off."}, "notes": ["The gradients are for atoms at rest. Vzz is the tensor's principal value of largest size. A coupling is the size of eQVzz/h, for the isotope's tabulated quadrupole moment Q (Stone, IAEA, INDC(NDS)-0833, 2021).", "Spin–orbit coupling is left out, which can move the gradients at and beside Tl and In. In our tests it moved some heavy elements' by next to nothing, and Bi's in Bi₂Se₃ by over half.", "We haven't compared a gradient at Tl with measurement, so the known error doesn't cover it.", "The remaining notes are on the crystal's structure and ground state.", "The gap of a halide in r²SCAN+rVV10 is typically 25 to 35% too narrow, by our tests.", "With spin–orbit coupling a gap in r²SCAN+rVV10 is usually too narrow, so it needn't be nearer the real one than the gap without."], "structure": {"cell": {"a": 8.266, "c": 17.075}, "sites": [["Tl", "6c", 0, 0, 0.2434], ["Sc", "3a", 0, 0, 0], ["In", "3b", 0, 0, 0.5], ["Br", "18f", 0.0393, 0.2791, 0.0889]], "relaxed_in": "r²SCAN+rVV10", "starting_structure": "a calculated one from the Alexandria database"}, "values": {"sites": {"Tl": {"Vzz_1e21_V_per_m2": 4.01, "asymmetry": 0.0}, "Sc": {"Vzz_1e21_V_per_m2": 0.23, "asymmetry": 0.0, "isotope": "45Sc", "quadrupole_coupling_size_MHz": 1.21, "highest_NQR_line_MHz": 0.26}, "In": {"Vzz_1e21_V_per_m2": 3.43, "asymmetry": 0.0, "isotope": "115In", "quadrupole_coupling_size_MHz": 64.0, "highest_NQR_line_MHz": 10.7}, "Br": {"Vzz_1e21_V_per_m2": 10.5, "asymmetry": 0.21, "Vzz_axis": "towards a neighbouring Sc", "isotope": "79Br", "quadrupole_coupling_size_MHz": 78.6, "highest_NQR_line_MHz": 39.6}}}, "ground_state": {"method": "r²SCAN+rVV10", "program": "dft", "energy_above_hull_meV_per_atom": 41, "magnetic_order": "none"}, "notes_on_the_results": {"notes": ["By Löwdin's projections, Br's p orbital along the axis of Vzz holds 1.74 electrons, and the two across it 1.83 each on average. These counts move charge from anions to cations, so they compare only between sites with like neighbours, and to about 0.03 electron. In our tests an imbalance of under 0.2 electron followed the gradient poorly.", "The remaining notes are on the crystal's structure and ground state.", "The crystal's relaxation began in space group R3 with 10 atoms in the primitive cell, and ended within 0.03 Å of the higher symmetry of space group R-3."]}, "run_times": {"this_property": ["r²SCAN+rVV10 single point with electric field gradients (10 atoms, 5×5×5 k-mesh): 45 s on 4 vCPUs (Intel Xeon).", "r²SCAN+rVV10 single point (10 atoms, 5×5×5 k-mesh): 57 s on 4 vCPUs (Intel Xeon).", "Together these used 6.8 vCPU-minutes."]}}